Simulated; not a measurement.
{"formula": "C13H23N3O3", "space_group": "P1", "property": "electric field gradients and quadrupole couplings", "method": {"name": "r²SCAN+rVV10", "program": "dft", "known_error": "In our tests on 74 crystals, 83 quadrupole couplings of various elements lay typically 10% from the measured ones, and within 25% four times in five, though small ones can be far off."}, "notes": ["The gradients are for atoms at rest. Vzz is the tensor's principal value of largest size. A coupling is the size of eQVzz/h, for the isotope's tabulated quadrupole moment Q (Stone, IAEA, INDC(NDS)-0833, 2021). A site's number counts its element's sites in the structure's order.", "Our tests had no ²H, and no ¹⁴N in a molecule. Where water or a CH₃, NH₃ or NH₄ group turns, a measured coupling is an average, and can be far smaller.", "The remaining notes are on the crystal's structure and ground state.", "In a crystal of molecules, the gap in r²SCAN+rVV10 was typically 35 to 45% narrower than by G₀W₀ in our tests."], "caution": "Some of these results are doubtful; see the notes after them.", "values": {"sites": {"C1": {"Vzz_1e21_V_per_m2": 0.61, "asymmetry": 0.67}, "C2": {"Vzz_1e21_V_per_m2": 3.48, "asymmetry": 0.61}, "C3": {"Vzz_1e21_V_per_m2": 2.77, "asymmetry": 0.32}, "C4": {"Vzz_1e21_V_per_m2": 3.28, "asymmetry": 0.19}, "C5": {"Vzz_1e21_V_per_m2": 1.2, "asymmetry": 0.76}, "C6": {"Vzz_1e21_V_per_m2": 0.9, "asymmetry": 0.96}, "C7": {"Vzz_1e21_V_per_m2": 0.85, "asymmetry": 0.35}, "C8": {"Vzz_1e21_V_per_m2": 3.6, "asymmetry": 0.34}, "C9": {"Vzz_1e21_V_per_m2": 3.22, "asymmetry": 0.12}, "C10": {"Vzz_1e21_V_per_m2": 2.55, "asymmetry": 0.48}, "C11": {"Vzz_1e21_V_per_m2": 3.64, "asymmetry": 0.43}, "C12": {"Vzz_1e21_V_per_m2": 0.83, "asymmetry": 0.76}, "C13": {"Vzz_1e21_V_per_m2": 0.7, "asymmetry": 0.3}, "H1": {"Vzz_1e21_V_per_m2": 2.85, "asymmetry": 0.03, "isotope": "2H", "quadrupole_coupling_size_MHz": 0.197, "highest_NQR_line_MHz": 0.149}, "H2": {"Vzz_1e21_V_per_m2": 2.65, "asymmetry": 0.06, "isotope": "2H", "quadrupole_coupling_size_MHz": 0.183, "highest_NQR_line_MHz": 0.14}, "H3": {"Vzz_1e21_V_per_m2": 2.73, "asymmetry": 0.05, "isotope": "2H", "quadrupole_coupling_size_MHz": 0.189, "highest_NQR_line_MHz": 0.144}, "H4": {"Vzz_1e21_V_per_m2": 2.7, "asymmetry": 0.01, "isotope": "2H", "quadrupole_coupling_size_MHz": 0.187, "highest_NQR_line_MHz": 0.141}, "H5": {"Vzz_1e21_V_per_m2": 2.83, "asymmetry": 0.03, "isotope": "2H", "quadrupole_coupling_size_MHz": 0.196, "highest_NQR_line_MHz": 0.148}, "H6": {"Vzz_1e21_V_per_m2": 2.76, "asymmetry": 0.03, "isotope": "2H", "quadrupole_coupling_size_MHz": 0.191, "highest_NQR_line_MHz": 0.144}, "H7": {"Vzz_1e21_V_per_m2": 2.86, "asymmetry": 0.05, "isotope": "2H", "quadrupole_coupling_size_MHz": 0.198, "highest_NQR_line_MHz": 0.15}, "H8": {"Vzz_1e21_V_per_m2": 2.64, "asymmetry": 0.08, "isotope": "2H", "quadrupole_coupling_size_MHz": 0.182, "highest_NQR_line_MHz": 0.14}, "H9": {"Vzz_1e21_V_per_m2": 2.8, "asymmetry": 0.02, "isotope": "2H", "quadrupole_coupling_size_MHz": 0.193, "highest_NQR_line_MHz": 0.146}, "H10": {"Vzz_1e21_V_per_m2": 2.72, "asymmetry": 0.02, "isotope": "2H", "quadrupole_coupling_size_MHz": 0.188, "highest_NQR_line_MHz": 0.142}, "H11": {"Vzz_1e21_V_per_m2": 2.73, "asymmetry": 0.08, "isotope": "2H", "quadrupole_coupling_size_MHz": 0.188, "highest_NQR_line_MHz": 0.145}, "H12": {"Vzz_1e21_V_per_m2": 2.74, "asymmetry": 0.07, "isotope": "2H", "quadrupole_coupling_size_MHz": 0.189, "highest_NQR_line_MHz": 0.145}, "H13": {"Vzz_1e21_V_per_m2": 2.82, "asymmetry": 0.07, "isotope": "2H", "quadrupole_coupling_size_MHz": 0.195, "highest_NQR_line_MHz": 0.15}, "H14": {"Vzz_1e21_V_per_m2": 2.74, "asymmetry": 0.07, "isotope": "2H", "quadrupole_coupling_size_MHz": 0.189, "highest_NQR_line_MHz": 0.145}, "H15": {"Vzz_1e21_V_per_m2": 2.78, "asymmetry": 0.03, "isotope": "2H", "quadrupole_coupling_size_MHz": 0.192, "highest_NQR_line_MHz": 0.146}, "H16": {"Vzz_1e21_V_per_m2": 3.18, "asymmetry": 0.19, "isotope": "2H", "quadrupole_coupling_size_MHz": 0.219, "highest_NQR_line_MHz": 0.175}, "H17": {"Vzz_1e21_V_per_m2": 2.82, "asymmetry": 0.03, "isotope": "2H", "quadrupole_coupling_size_MHz": 0.195, "highest_NQR_line_MHz": 0.148}, "H18": {"Vzz_1e21_V_per_m2": 2.77, "asymmetry": 0.04, "isotope": "2H", "quadrupole_coupling_size_MHz": 0.192, "highest_NQR_line_MHz": 0.146}, "H19": {"Vzz_1e21_V_per_m2": 2.82, "asymmetry": 0.05, "isotope": "2H", "quadrupole_coupling_size_MHz": 0.195, "highest_NQR_line_MHz": 0.149}, "H20": {"Vzz_1e21_V_per_m2": 2.79, "asymmetry": 0.03, "isotope": "2H", "quadrupole_coupling_size_MHz": 0.193, "highest_NQR_line_MHz": 0.146}, "H21": {"Vzz_1e21_V_per_m2": 2.67, "asymmetry": 0.04, "isotope": "2H", "quadrupole_coupling_size_MHz": 0.185, "highest_NQR_line_MHz": 0.14}, "H22": {"Vzz_1e21_V_per_m2": 2.75, "asymmetry": 0.03, "isotope": "2H", "quadrupole_coupling_size_MHz": 0.19, "highest_NQR_line_MHz": 0.144}, "H23": {"Vzz_1e21_V_per_m2": 3.01, "asymmetry": 0.22, "isotope": "2H", "quadrupole_coupling_size_MHz": 0.208, "highest_NQR_line_MHz": 0.168}, "O1": {"Vzz_1e21_V_per_m2": -14.2, "asymmetry": 0.42, "isotope": "17O", "quadrupole_coupling_size_MHz": 8.82, "highest_NQR_line_MHz": 2.56}, "O2": {"Vzz_1e21_V_per_m2": -14.1, "asymmetry": 0.27, "isotope": "17O", "quadrupole_coupling_size_MHz": 8.71, "highest_NQR_line_MHz": 2.58}, "O3": {"Vzz_1e21_V_per_m2": -15.0, "asymmetry": 0.35, "isotope": "17O", "quadrupole_coupling_size_MHz": 9.28, "highest_NQR_line_MHz": 2.72}, "N1": {"Vzz_1e21_V_per_m2": -8.9, "asymmetry": 0.13, "Vzz_axis": "at 88° to its shortest bond (to C)", "isotope": "14N", "quadrupole_coupling_size_MHz": 4.4, "highest_NQR_line_MHz": 3.44}, "N2": {"Vzz_1e21_V_per_m2": -6.67, "asymmetry": 0.43, "Vzz_axis": "at 85° to the line to its nearest atom, an H", "isotope": "14N", "quadrupole_coupling_size_MHz": 3.3, "highest_NQR_line_MHz": 2.83}, "N3": {"Vzz_1e21_V_per_m2": -7.62, "asymmetry": 0.39, "Vzz_axis": "at 87° to the line to its nearest atom, an H", "isotope": "14N", "quadrupole_coupling_size_MHz": 3.77, "highest_NQR_line_MHz": 3.19}}}, "structure": {"cell": {"a": 5.677, "b": 7.832, "c": 9.093, "alpha": 115.34, "beta": 98.61, "gamma": 101.73}, "sites": [["C", "1a", 0, 0, 0], ["C", "1a", -0.0052, 0.877, 0.8143], ["C", "1a", 0.0041, 0.5841, 0.5739], ["C", "1a", 0.0489, 0.5724, 0.8385], ["C", "1a", 0.0238, 0.381, 0.5478], ["C", "1a", 0.1586, 0.4216, 0.7233], ["C", "1a", 0.2683, 0.0694, 0.1102], ["C", "1a", 0.417, 0.7599, 0.3295], ["C", "1a", 0.457, 0.0722, 0.5704], ["C", "1a", 0.5303, 0.5959, 0.2416], ["C", "1a", 0.7536, 0.5659, 0.4714], ["C", "1a", 0.8179, 0.8841, 0.0576], ["C", "1a", 0.9204, 0.1815, 0.0166], ["H", "1a", 0.0427, 0.2708, 0.9775], ["H", "1a", 0.1588, 0.6603, 0.5442], ["H", "1a", 0.1645, 0.6602, 0.968], ["H", "1a", 0.1276, 0.2887, 0.7386], ["H", "1a", 0.1247, 0.3228, 0.4541], ["H", "1a", 0.2819, 0.1756, 0.2398], ["H", "1a", 0.3279, 0.9479, 0.1148], ["H", "1a", 0.2822, 0.0125, 0.5921], ["H", "1a", 0.3989, 0.1427, 0.0631], ["H", "1a", 0.359, 0.4869, 0.7474], ["H", "1a", 0.4239, 0.1576, 0.5051], ["H", "1a", 0.3867, 0.4581, 0.2033], ["H", "1a", 0.5943, 0.1704, 0.6914], ["H", "1a", 0.5615, 0.5994, 0.1271], ["H", "1a", 0.6326, 0.8171, -0.032], ["H", "1a", 0.7208, 0.9107, 0.5332], ["H", "1a", 0.7305, 0.137, 0.9387], ["H", "1a", 0.8002, 0.9861, 0.1802], ["H", "1a", 0.8827, 0.7702, 0.0735], ["H", "1a", 0.9253, 0.2732, 0.1481], ["H", "1a", 0.8647, 0.4982, 0.8411], ["H", "1a", 0.8366, 0.278, 0.5064], ["H", "1a", 0.9252, 0.6594, 0.3228], ["O", "1a", 0.201, 0.7439, 0.2621], ["O", "1a", 0.5584, 0.5147, 0.5054], ["O", "1a", 0.9703, 0.9482, 0.7163], ["N", "1a", 0.0222, 0.6944, 0.7552], ["N", "1a", 0.5568, 0.9152, 0.4744], ["N", "1a", 0.759, 0.6042, 0.3407]], "relaxed_in": "r²SCAN+rVV10", "starting_structure": "a measured one from the Crystallography Open Database"}, "ground_state": {"method": "r²SCAN+rVV10", "program": "dft", "energy_above_hull_meV_per_atom": 111, "magnetic_order": "none"}, "notes_on_the_results": {"notes": ["By Löwdin's projections, N1's p orbital along the axis of Vzz holds 1.58 electrons, and the two across it 1.17 each on average; N2's p orbital along the axis of Vzz holds 1.58 electrons, and the two across it 1.24 each on average; N3's p orbital along the axis of Vzz holds 1.62 electrons, and the two across it 1.24 each on average. These counts move charge from anions to cations, so they compare only between sites with like neighbours, and to about 0.03 electron. In our tests such counts followed large changes of a gradient, but not always those of about 10%.", "Where the asymmetry is near 1, Vzz's sign and axis say little.", "The remaining notes are on the crystal's structure and ground state.", "Its volume ends 8% smaller than in the measured structure from which it began. The calculation leaves out thermal and zero-point expansion."]}, "run_times": {"this_property": ["r²SCAN+rVV10 single point with electric field gradients (42 atoms, 120 k-points): 25 s on 16 vCPUs (AMD EPYC).", "r²SCAN+rVV10 single point (42 atoms, 120 k-points): 32 s on 16 vCPUs (AMD EPYC).", "Together these used 15 vCPU-minutes."]}}